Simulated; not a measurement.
{"series": "A film of tetragonal (P4mm) PbTiO₃ (001), ending in TiO₂, at the polar bulk's lattice, between SrO-ended SrRuO₃(001) electrodes", "what_changes": "the film's thickness", "about": "These values are gathered from the members' own records, and the series may have further members that aren't given here. A pair of members is compared in the methods that have both. The methods disagree on it if two put it in opposite orders, each by more than any stated margin, and it's otherwise too close to tell if one is within that margin. Signs are counted likewise. A percentage is null where the mean size is within the margin. Agreement between methods doesn't show that they're right.", "quantities": [{"quantity": "the upward polarisation in the film's middle, as a share of the bulk's at the same strain, after relaxing from the upward state", "methods_and_checks": ["Each is a shorted, periodic stack at 0 K, relaxed in r²SCAN+rVV10 in VASP from one domain, with interfaces that the learned potential PET-MAD proposed. The other methods are single points on that structure. The electrodes are strained onto the film, by amounts and in cells that can differ between members. An alloy is one ordered arrangement. A stack with an electrode of pure Fe, Co or Ni has collinear spin, and any other has no spin, even if it's magnetic. The barriers' changes on switching also miss our mark. Eight are a mean of 0.7 eV (130%) from measured ones, which is worse than guessing no change. SrRuO₃'s screening length on BaTiO₃ is 2.1 and 3.4 times two measured ones. An electrode twice as thick moved two stacks' changes by 0.05 eV (14 and 10%). Faces of nearly the same energy can have very different barriers, and the search can miss a lower one. Between HfO₂, Hf₀.₅Zr₀.₅O₂ and ZrO₂ on one electrode, beyond the usual shift between those films, 30% of the barriers differed by over 0.25 eV (14% of their mean), and the worst by 2.5 eV, which can reverse the change on switching. So such a difference may come from the face that was found, and not from the film or electrode."], "members": [{"member": "9 cation planes", "note": "Polarised upwards: Its middle lost most of its polarisation across the film. It has doubts on spin and its thinness.", "r²SCAN+rVV10": 0.01}, {"member": "13 cation planes", "note": "Polarised upwards: Its middle lost most of its polarisation across the film. It has doubts on spin and a band edge that may pin a lower method.", "r²SCAN+rVV10": 0.21}, {"member": "17 cation planes", "note": "It has doubts on the k-mesh, spin and carriers that may spill into the film in r²SCAN+rVV10.", "r²SCAN+rVV10": 0.5}, {"member": "21 cation planes", "note": "It has doubts on the k-mesh and spin. ", "r²SCAN+rVV10": 0.58}, {"member": "25 cation planes", "note": "It has doubts on the k-mesh and spin. ", "r²SCAN+rVV10": 0.67}]}, {"quantity": "the electron barrier at the top electrode, with the polarisation pointing towards it, with HSE06's band edges, in eV", "methods_and_checks": ["Each is a shorted, periodic stack at 0 K, relaxed in r²SCAN+rVV10 in VASP from one domain, with interfaces that the learned potential PET-MAD proposed. The other methods are single points on that structure. The electrodes are strained onto the film, by amounts and in cells that can differ between members. An alloy is one ordered arrangement. A stack with an electrode of pure Fe, Co or Ni has collinear spin, and any other has no spin, even if it's magnetic. A barrier is the distance from the Fermi level to the film's band edge, extrapolated to its outermost cations along the straight line of the electrostatic potential at its middle's atoms, whose slope is the field. In a polar (001) fluorite that line is fitted with a tail from each face, which falls to 31% a plane, so its field is the one that the middle would have without the faces' distortions. The values with HSE06's edges are r²SCAN+rVV10's, moved by HSE06's shift of the edge in the film's bulk, so for one bulk their changes are r²SCAN+rVV10's own. These ideal interfaces miss our marks against measured ones, which are rough, oxidised and full of defects. Our 52 barriers with HSE06's edges are a mean of 0.6 eV (28%) off, counting three that we couldn't calculate as wholly wrong, and their changes between electrodes 0.47 eV (94%), with 71% of signs right. In GaN the Fermi level always came out too near the valence band, by up to 1.2 eV. In our own tests, HSE06 in the whole stack differed from its edges alone by a mean of 0.15 eV, and by up to 0.7 (25%). An electrode twice as thick moved two stacks' barriers by up to 0.07 eV (3%), and Quantum ESPRESSO matched VASP's PBEsol barriers to a mean of 0.01 eV (under 1%). Faces of nearly the same energy can have very different barriers, and the search can miss a lower one. Between HfO₂, Hf₀.₅Zr₀.₅O₂ and ZrO₂ on one electrode, beyond the usual shift between those films, 30% of the barriers differed by over 0.25 eV (14% of their mean), and the worst by 2.5 eV, which can reverse the change on switching. So such a difference may come from the face that was found, and not from the film or electrode."], "members": [{"member": "17 cation planes", "note": "It has doubts on the k-mesh, spin and carriers that may spill into the film in r²SCAN+rVV10.", "HSE06's edges on r²SCAN+rVV10's line-up": 0.52}, {"member": "21 cation planes", "note": "It has doubts on the k-mesh and spin. "}, {"member": "25 cation planes", "note": "It has doubts on the k-mesh and spin. "}]}, {"quantity": "the electron barrier at the top electrode, with the polarisation pointing towards it, in eV", "methods_and_checks": ["Each is a shorted, periodic stack at 0 K, relaxed in r²SCAN+rVV10 in VASP from one domain, with interfaces that the learned potential PET-MAD proposed. The other methods are single points on that structure. The electrodes are strained onto the film, by amounts and in cells that can differ between members. An alloy is one ordered arrangement. A stack with an electrode of pure Fe, Co or Ni has collinear spin, and any other has no spin, even if it's magnetic. A barrier is the distance from the Fermi level to the film's band edge, extrapolated to its outermost cations along the straight line of the electrostatic potential at its middle's atoms, whose slope is the field. In a polar (001) fluorite that line is fitted with a tail from each face, which falls to 31% a plane, so its field is the one that the middle would have without the faces' distortions. These ideal interfaces miss our marks against measured ones, which are rough, oxidised and full of defects. Our 52 barriers with HSE06's edges are a mean of 0.6 eV (28%) off, counting three that we couldn't calculate as wholly wrong, and their changes between electrodes 0.47 eV (94%), with 71% of signs right. In GaN the Fermi level always came out too near the valence band, by up to 1.2 eV. In our own tests, HSE06 in the whole stack differed from its edges alone by a mean of 0.15 eV, and by up to 0.7 (25%). An electrode twice as thick moved two stacks' barriers by up to 0.07 eV (3%), and Quantum ESPRESSO matched VASP's PBEsol barriers to a mean of 0.01 eV (under 1%). Faces of nearly the same energy can have very different barriers, and the search can miss a lower one. Between HfO₂, Hf₀.₅Zr₀.₅O₂ and ZrO₂ on one electrode, beyond the usual shift between those films, 30% of the barriers differed by over 0.25 eV (14% of their mean), and the worst by 2.5 eV, which can reverse the change on switching. So such a difference may come from the face that was found, and not from the film or electrode."], "members": [{"member": "17 cation planes", "note": "It has doubts on the k-mesh, spin and carriers that may spill into the film in r²SCAN+rVV10.", "r²SCAN+rVV10": 0.0, "PBEsol": -0.15, "LDA": -0.18, "RPBE": -0.12, "TASK": 0.09}, {"member": "21 cation planes", "note": "It has doubts on the k-mesh and spin. ", "r²SCAN+rVV10": -0.18, "LDA": -0.24, "RPBE": -0.22, "TASK": -0.13}, {"member": "25 cation planes", "note": "It has doubts on the k-mesh and spin. ", "r²SCAN+rVV10": -0.29, "PBEsol": -0.29, "LDA": -0.3, "RPBE": -0.29, "TASK": -0.29}]}, {"quantity": "the electron barrier at the top electrode, with the polarisation pointing away from it, with HSE06's band edges, in eV", "methods_and_checks": ["Each is a shorted, periodic stack at 0 K, relaxed in r²SCAN+rVV10 in VASP from one domain, with interfaces that the learned potential PET-MAD proposed. The other methods are single points on that structure. The electrodes are strained onto the film, by amounts and in cells that can differ between members. An alloy is one ordered arrangement. A stack with an electrode of pure Fe, Co or Ni has collinear spin, and any other has no spin, even if it's magnetic. A barrier is the distance from the Fermi level to the film's band edge, extrapolated to its outermost cations along the straight line of the electrostatic potential at its middle's atoms, whose slope is the field. In a polar (001) fluorite that line is fitted with a tail from each face, which falls to 31% a plane, so its field is the one that the middle would have without the faces' distortions. The values with HSE06's edges are r²SCAN+rVV10's, moved by HSE06's shift of the edge in the film's bulk, so for one bulk their changes are r²SCAN+rVV10's own. These ideal interfaces miss our marks against measured ones, which are rough, oxidised and full of defects. Our 52 barriers with HSE06's edges are a mean of 0.6 eV (28%) off, counting three that we couldn't calculate as wholly wrong, and their changes between electrodes 0.47 eV (94%), with 71% of signs right. In GaN the Fermi level always came out too near the valence band, by up to 1.2 eV. In our own tests, HSE06 in the whole stack differed from its edges alone by a mean of 0.15 eV, and by up to 0.7 (25%). An electrode twice as thick moved two stacks' barriers by up to 0.07 eV (3%), and Quantum ESPRESSO matched VASP's PBEsol barriers to a mean of 0.01 eV (under 1%). Faces of nearly the same energy can have very different barriers, and the search can miss a lower one. Between HfO₂, Hf₀.₅Zr₀.₅O₂ and ZrO₂ on one electrode, beyond the usual shift between those films, 30% of the barriers differed by over 0.25 eV (14% of their mean), and the worst by 2.5 eV, which can reverse the change on switching. So such a difference may come from the face that was found, and not from the film or electrode."], "members": [{"member": "17 cation planes", "note": "It has doubts on the k-mesh, spin and carriers that may spill into the film in r²SCAN+rVV10.", "HSE06's edges on r²SCAN+rVV10's line-up": 2.0}, {"member": "21 cation planes", "note": "It has doubts on the k-mesh and spin. ", "HSE06's edges on r²SCAN+rVV10's line-up": 2.11}, {"member": "25 cation planes", "note": "It has doubts on the k-mesh and spin. ", "HSE06's edges on r²SCAN+rVV10's line-up": 2.26}]}, {"quantity": "the electron barrier at the top electrode, with the polarisation pointing away from it, in eV", "methods_and_checks": ["Each is a shorted, periodic stack at 0 K, relaxed in r²SCAN+rVV10 in VASP from one domain, with interfaces that the learned potential PET-MAD proposed. The other methods are single points on that structure. The electrodes are strained onto the film, by amounts and in cells that can differ between members. An alloy is one ordered arrangement. A stack with an electrode of pure Fe, Co or Ni has collinear spin, and any other has no spin, even if it's magnetic. A barrier is the distance from the Fermi level to the film's band edge, extrapolated to its outermost cations along the straight line of the electrostatic potential at its middle's atoms, whose slope is the field. In a polar (001) fluorite that line is fitted with a tail from each face, which falls to 31% a plane, so its field is the one that the middle would have without the faces' distortions. These ideal interfaces miss our marks against measured ones, which are rough, oxidised and full of defects. Our 52 barriers with HSE06's edges are a mean of 0.6 eV (28%) off, counting three that we couldn't calculate as wholly wrong, and their changes between electrodes 0.47 eV (94%), with 71% of signs right. In GaN the Fermi level always came out too near the valence band, by up to 1.2 eV. In our own tests, HSE06 in the whole stack differed from its edges alone by a mean of 0.15 eV, and by up to 0.7 (25%). An electrode twice as thick moved two stacks' barriers by up to 0.07 eV (3%), and Quantum ESPRESSO matched VASP's PBEsol barriers to a mean of 0.01 eV (under 1%). Faces of nearly the same energy can have very different barriers, and the search can miss a lower one. Between HfO₂, Hf₀.₅Zr₀.₅O₂ and ZrO₂ on one electrode, beyond the usual shift between those films, 30% of the barriers differed by over 0.25 eV (14% of their mean), and the worst by 2.5 eV, which can reverse the change on switching. So such a difference may come from the face that was found, and not from the film or electrode."], "members": [{"member": "17 cation planes", "note": "It has doubts on the k-mesh, spin and carriers that may spill into the film in r²SCAN+rVV10.", "r²SCAN+rVV10": 1.47, "PBEsol": 1.13, "LDA": 1.08, "RPBE": 1.2, "TASK": 1.71}, {"member": "21 cation planes", "note": "It has doubts on the k-mesh and spin. ", "r²SCAN+rVV10": 1.59, "PBEsol": 1.23, "LDA": 1.18, "RPBE": 1.3, "TASK": 1.84}, {"member": "25 cation planes", "note": "It has doubts on the k-mesh and spin. ", "r²SCAN+rVV10": 1.74, "PBEsol": 1.37, "LDA": 1.32, "RPBE": 1.44, "TASK": 2.02}], "agreement": {"margin": 0.05, "all methods": {"on_each_member's_sign": {"agree": 3, "disagree": 0}, "on_each_pair's_order": {"agree": 3, "disagree": 0}}, "PBEsol against r²SCAN+rVV10": {"on_each_member's_sign": {"agree": 3, "disagree": 0}, "on_each_pair's_order": {"agree": 3, "disagree": 0}, "mean_difference": -0.357, "mean_absolute_difference_as_percent_of_the_mean_size": 22.3, "mean_absolute_difference_in_changes_between_members_as_percent_of_their_mean_size": 11.1}, "LDA against r²SCAN+rVV10": {"on_each_member's_sign": {"agree": 3, "disagree": 0}, "on_each_pair's_order": {"agree": 3, "disagree": 0}, "mean_difference": -0.407, "mean_absolute_difference_as_percent_of_the_mean_size": 25.4, "mean_absolute_difference_in_changes_between_members_as_percent_of_their_mean_size": 11.1}, "RPBE against r²SCAN+rVV10": {"on_each_member's_sign": {"agree": 3, "disagree": 0}, "on_each_pair's_order": {"agree": 3, "disagree": 0}, "mean_difference": -0.287, "mean_absolute_difference_as_percent_of_the_mean_size": 17.9, "mean_absolute_difference_in_changes_between_members_as_percent_of_their_mean_size": 11.1}, "TASK against r²SCAN+rVV10": {"on_each_member's_sign": {"agree": 3, "disagree": 0}, "on_each_pair's_order": {"agree": 3, "disagree": 0}, "mean_difference": 0.257, "mean_absolute_difference_as_percent_of_the_mean_size": 16.0, "mean_absolute_difference_in_changes_between_members_as_percent_of_their_mean_size": 14.8}}}, {"quantity": "the top electrode's electron barrier with the polarisation pointing away from it, less that with it pointing towards it, in eV", "methods_and_checks": ["Each is a shorted, periodic stack at 0 K, relaxed in r²SCAN+rVV10 in VASP from one domain, with interfaces that the learned potential PET-MAD proposed. The other methods are single points on that structure. The electrodes are strained onto the film, by amounts and in cells that can differ between members. An alloy is one ordered arrangement. A stack with an electrode of pure Fe, Co or Ni has collinear spin, and any other has no spin, even if it's magnetic. A barrier is the distance from the Fermi level to the film's band edge, extrapolated to its outermost cations along the straight line of the electrostatic potential at its middle's atoms, whose slope is the field. In a polar (001) fluorite that line is fitted with a tail from each face, which falls to 31% a plane, so its field is the one that the middle would have without the faces' distortions. A cubic electrode on a perovskite starts from one registry in both polarities, and otherwise each polarity has its own lowest interfaces. A change in their bonding can outweigh the imperfect screening, and reverse the sign. The barriers' changes on switching also miss our mark. Eight are a mean of 0.7 eV (130%) from measured ones, which is worse than guessing no change. SrRuO₃'s screening length on BaTiO₃ is 2.1 and 3.4 times two measured ones. An electrode twice as thick moved two stacks' changes by 0.05 eV (14 and 10%). Faces of nearly the same energy can have very different barriers, and the search can miss a lower one. Between HfO₂, Hf₀.₅Zr₀.₅O₂ and ZrO₂ on one electrode, beyond the usual shift between those films, 30% of the barriers differed by over 0.25 eV (14% of their mean), and the worst by 2.5 eV, which can reverse the change on switching. So such a difference may come from the face that was found, and not from the film or electrode."], "members": [{"member": "17 cation planes", "note": "It has doubts on the k-mesh, spin and carriers that may spill into the film in r²SCAN+rVV10.", "r²SCAN+rVV10": 1.48, "PBEsol": 1.28, "LDA": 1.26, "RPBE": 1.31, "TASK": 1.62}, {"member": "21 cation planes", "note": "It has doubts on the k-mesh and spin. "}, {"member": "25 cation planes", "note": "It has doubts on the k-mesh and spin. "}]}, {"quantity": "the top electrode's effective screening length, in Å", "methods_and_checks": ["Each is a shorted, periodic stack at 0 K, relaxed in r²SCAN+rVV10 in VASP from one domain, with interfaces that the learned potential PET-MAD proposed. The other methods are single points on that structure. The electrodes are strained onto the film, by amounts and in cells that can differ between members. An alloy is one ordered arrangement. A stack with an electrode of pure Fe, Co or Ni has collinear spin, and any other has no spin, even if it's magnetic. A barrier is the distance from the Fermi level to the film's band edge, extrapolated to its outermost cations along the straight line of the electrostatic potential at its middle's atoms, whose slope is the field. In a polar (001) fluorite that line is fitted with a tail from each face, which falls to 31% a plane, so its field is the one that the middle would have without the faces' distortions. The effective screening length is ε₀ times the barrier's change on switching, over the displacement field's. A cubic electrode on a perovskite starts from one registry in both polarities, and otherwise each polarity has its own lowest interfaces. A change in their bonding can outweigh the imperfect screening, and reverse the sign. The barriers' changes on switching also miss our mark. Eight are a mean of 0.7 eV (130%) from measured ones, which is worse than guessing no change. SrRuO₃'s screening length on BaTiO₃ is 2.1 and 3.4 times two measured ones. An electrode twice as thick moved two stacks' changes by 0.05 eV (14 and 10%). Faces of nearly the same energy can have very different barriers, and the search can miss a lower one. Between HfO₂, Hf₀.₅Zr₀.₅O₂ and ZrO₂ on one electrode, beyond the usual shift between those films, 30% of the barriers differed by over 0.25 eV (14% of their mean), and the worst by 2.5 eV, which can reverse the change on switching. So such a difference may come from the face that was found, and not from the film or electrode."], "members": [{"member": "17 cation planes", "note": "It has doubts on the k-mesh, spin and carriers that may spill into the film in r²SCAN+rVV10.", "r²SCAN+rVV10": 0.151}, {"member": "21 cation planes", "note": "It has doubts on the k-mesh and spin. "}, {"member": "25 cation planes", "note": "It has doubts on the k-mesh and spin. "}]}, {"quantity": "the field along the polarisation, in MV/cm", "methods_and_checks": ["Each is a shorted, periodic stack at 0 K, relaxed in r²SCAN+rVV10 in VASP from one domain, with interfaces that the learned potential PET-MAD proposed. The other methods are single points on that structure. The electrodes are strained onto the film, by amounts and in cells that can differ between members. An alloy is one ordered arrangement. A stack with an electrode of pure Fe, Co or Ni has collinear spin, and any other has no spin, even if it's magnetic. A barrier is the distance from the Fermi level to the film's band edge, extrapolated to its outermost cations along the straight line of the electrostatic potential at its middle's atoms, whose slope is the field. In a polar (001) fluorite that line is fitted with a tail from each face, which falls to 31% a plane, so its field is the one that the middle would have without the faces' distortions. A cubic electrode on a perovskite starts from one registry in both polarities, and otherwise each polarity has its own lowest interfaces. A change in their bonding can outweigh the imperfect screening, and reverse the sign. The barriers' changes on switching also miss our mark. Eight are a mean of 0.7 eV (130%) from measured ones, which is worse than guessing no change. SrRuO₃'s screening length on BaTiO₃ is 2.1 and 3.4 times two measured ones. An electrode twice as thick moved two stacks' changes by 0.05 eV (14 and 10%). Faces of nearly the same energy can have very different barriers, and the search can miss a lower one. Between HfO₂, Hf₀.₅Zr₀.₅O₂ and ZrO₂ on one electrode, beyond the usual shift between those films, 30% of the barriers differed by over 0.25 eV (14% of their mean), and the worst by 2.5 eV, which can reverse the change on switching. So such a difference may come from the face that was found, and not from the film or electrode."], "members": [{"member": "17 cation planes", "note": "It has doubts on the k-mesh, spin and carriers that may spill into the film in r²SCAN+rVV10.", "r²SCAN+rVV10": -4.6, "PBEsol": -3.99, "LDA": -3.92, "RPBE": -4.09, "TASK": -5.06}, {"member": "21 cation planes", "note": "It has doubts on the k-mesh and spin. "}, {"member": "25 cation planes", "note": "It has doubts on the k-mesh and spin. "}]}]}